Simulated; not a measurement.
{"formula": "InCrSbO6", "space_group": "P4_2nm", "property": "lattice thermal conductivity", "of": {"temperature_K": 300}, "method": {"name": "the phonons' Boltzmann equation with three-phonon, four-phonon and isotope scattering but none by spins, and wave-like tunnelling between branches, on forces from r²SCAN+U", "program": "The DFT code, phono3py 4.13 and FourPhonon 1.3, with our own scripts for the force constants", "known_error": "In our test of r²SCAN near 300 K on 44 crystals that are bonded in three dimensions, it lay typically 13% above single crystals' measured values and 50% above polycrystals', and one in ten was off by a factor of 2. None of those was a metal or a magnet, or held hydrogen."}, "notes": ["The conductivity is a mean over directions, for the perfect lattice as it is at 0 K, whether or not that survives to this temperature.", "The force constants were fitted to the forces in 78 randomly displaced supercells, with Born charges found by perturbation theory with PBEsol+U, on the crystal as relaxed in that, with a U of 2.8 eV on Cr.", "The forces are those of the ferromagnetic state that was calculated, at 0 K. Heat that the spins carry is left out, and so is their scattering of phonons. That scattering would lower the lattice's part, above all where the spins are disordered. In our test at 300 K, MnF₂, MnO and MnTe, and NiO and Fe₂O₃ with a U, came out at 0.7 to 1.4 times their measured conductivities, but Cr₂O₃ at 3.4 times.", "The strongest bonds set the cubic forces' share, which says little of a loosely held atom.", "The carriers' medians are weighted by the heat that each mode carries, and that of the free path needn't be the product of the other two. These medians follow whichever modes still carry the heat, so more scattering can raise them.", "Branches are counted from the lowest at each wavevector.", "The phonons' mesh has 405 wavevectors, and a listed mode's share of the heat is that of all its equivalent wavevectors together. The modes nearest Γ also stand for the longer waves that the mesh misses, so their shares, and those of the lowest frequencies, depend on the mesh.", "Tunnelling between branches is in the conductivity, and is left out of the shares of the heat and of the medians.", "The crystal is taken as perfectly ordered, and any mixing of its elements on one kind of site, as in a solid solution, would usually lower the conductivity, and greatly if their masses differ widely.", "The heat capacity and the diffusivity too are the vibrations' alone.", "Wavevectors q are in the reciprocal axes of the conventional cell.", "The values leave out spin–orbit coupling.", "The remaining notes are on the crystal's structure and ground state.", "r²SCAN+U can choose the wrong magnetic order, or give one to a crystal that really has none."], "structure": {"cell": {"a": 4.653, "c": 9.362}, "sites": [["In", "2a", 0, 0, 0], ["Cr", "2a", 0, 0, 0.3316], ["Sb", "2a", 0, 0, 0.6652], ["O", "4c", 0.1813, 0.1813, 0.4949], ["O", "4c", 0.2006, 0.2006, 0.179], ["O", "4c", 0.2103, 0.2103, 0.8221]], "relaxed_in": "r²SCAN+U (U = 1 eV on Cr)", "starting_structure": "a calculated one from the Alexandria database"}, "values": {"conductivity_W_per_m_K": 13, "conductivity_by_axis_W_per_m_K": {"a": 13, "b": 13, "c": 13}, "isotopically_pure_conductivity_W_per_m_K": 13, "conductivity_in_100_nm_grains_W_per_m_K": 8.0, "conductivity_by_axis_within_one_100_nm_grain_W_per_m_K": {"a": 8.5, "b": 8.5, "c": 7.0}, "frequency_below_which_heat_is_carried_in_100_nm_grains_cm-1": {"50%": 100, "90%": 221}, "percent_of_heat_by_the_lowest_three_branches_in_100_nm_grains": 56, "lattice_thermal_diffusivity_mm2_per_s": 4.8, "isochoric_heat_capacity_MJ_per_m3_K": 2.73, "heat_carriers": {"median_free_path_nm": 47, "median_speed_km_per_s": 3.5, "median_lifetime_ps": 12, "percent_of_heat_capacity_that_carries_half_the_heat": 1.1}, "frequency_below_which_heat_is_carried_cm-1": {"50%": 79, "90%": 181}, "percent_of_heat_by_frequency_cm-1": {"0 to 50": 17, "50 to 75": 24, "75 to 100": 24, "100 to 125": 14, "125 to 150": 6, "150 to 175": 4, "175 to 200": 2, "200 to 225": 2, "225 to 250": 1, "over 250": 5}, "percent_of_heat_by_branch": {"1": 26, "2": 20, "3": 24, "4": 6, "5": 7, "6": 2, "7 to 54": 15}, "modes_that_carry_the_most_heat": [{"branch": 3, "at": "q = (0, 0, 1/5)", "equivalent_wavevectors": 2, "frequency_cm-1": 58, "speed_km_per_s": 8.0, "lifetime_ps": 69, "percent_of_heat": 5.9}, {"branch": 3, "at": "q = (1/9, 0, 0)", "equivalent_wavevectors": 4, "frequency_cm-1": 53, "speed_km_per_s": 6.5, "lifetime_ps": 36, "percent_of_heat": 4.6}, {"branch": 3, "at": "q = (1/9, 0, 1/5)", "equivalent_wavevectors": 8, "frequency_cm-1": 75, "speed_km_per_s": 6.5, "lifetime_ps": 20, "percent_of_heat": 4.2}, {"branch": 1, "at": "q = (1/9, 0, 1/5)", "equivalent_wavevectors": 8, "frequency_cm-1": 41, "speed_km_per_s": 3.8, "lifetime_ps": 55, "percent_of_heat": 3.9}, {"branch": 1, "at": "q = (1/9, 0, 0)", "equivalent_wavevectors": 4, "frequency_cm-1": 28, "speed_km_per_s": 3.5, "lifetime_ps": 84, "percent_of_heat": 3.2}, {"branch": 2, "at": "q = (1/9, 1/9, 1/5)", "equivalent_wavevectors": 8, "frequency_cm-1": 59, "speed_km_per_s": 4.6, "lifetime_ps": 28, "percent_of_heat": 2.6}, {"branch": 2, "at": "q = (1/9, 0, 0)", "equivalent_wavevectors": 4, "frequency_cm-1": 44, "speed_km_per_s": 5.4, "lifetime_ps": 27, "percent_of_heat": 2.4}, {"branch": 2, "at": "q = (1/9, 0, 1/5)", "equivalent_wavevectors": 8, "frequency_cm-1": 50, "speed_km_per_s": 4.8, "lifetime_ps": 21, "percent_of_heat": 2.4}], "heat_capacity_weighted_anharmonic_linewidth_percent_of_frequency": 1.5, "cubic_forces_at_classical_thermal_displacements_percent_of_harmonic": 14, "four_phonon_percent_of_heat_carrying_phonons_scattering": 3, "tunnelling_percent_of_conductivity": 4}, "ground_state": {"method": "r²SCAN+U", "program": "dft", "energy_above_hull_meV_per_atom": 69, "magnetic_order": "ferromagnetic"}, "notes_on_the_results": {"notes": ["The conductivity would be 3% higher without four-phonon scattering, and 1% higher in the relaxation-time approximation.", "Our own correction for the longest sound waves, which phono3py's mesh samples poorly, gives 14% of the conductivity.", "The grains' walls are taken to scatter every phonon. The conductivity in grains includes 0.51 W/(m K) of tunnelling, which was calculated again with the walls' scattering added to the modes' widths. The values by axis within one grain include tunnelling.", "Tunnelling isn't calculated again for the mean values without four-phonon scattering and with one isotope of each element, but is held at 0.49 W/(m K).", "By the fitted force constants, the lowest optical mode at Γ is 92 cm⁻¹, moving the atoms mostly perpendicular to c, with 65% of its kinetic energy on In and 28% on Sb; and the lowest mode of the waves that double the cell, at Z, is 55 cm⁻¹, moving the atoms mostly perpendicular to c, with 41% of its kinetic energy on In, 30% on Sb, 17% on O and 12% on Cr. A mode can be low because its atoms are heavy, so these shares needn't show which atom is held most loosely. But a separate calculation by frozen waves gave 37 cm⁻¹ for the lowest mode of the waves that double the cell. So at least one of the two calculations is off there, and the conductivity may be too.", "A separate calculation of its harmonic spectrum, by frozen waves, found no imaginary mode at its own wavevectors.", "The remaining notes are on the crystal's structure and ground state.", "In our tests on oxides of tetravalent or pentavalent Cr, so narrow a gap in r²SCAN with a U was typically a quarter of HSE06's. So it may be several times too narrow, though the only one that we could set against measurement was too wide."]}, "run_times": {"this_property": ["Drawing of randomly displaced supercells: 2 s on 4 vCPUs (AMD EPYC).", "r²SCAN+U single point, 82 runs (spin-polarised): from 25 s (72 atoms, 8 k-points) to 3.1 min (90 atoms, 3×3×3 k-mesh) on 16 vCPUs (AMD EPYC), summing to 75 min.", "PBEsol+U single point, 8 runs (18 atoms, spin-polarised): from 10 s (32 k-points, light settings) to 49 s (75 k-points) on 4 vCPUs, summing to 3.5 min.", "PBEsol+U search for the lowest filling of the orbitals, 2 runs (18 atoms, 16 k-points, spin-polarised, light settings): 10 to 56 s each on 4 vCPUs (Intel Xeon).", "PBEsol+U relaxation (18 atoms, 100 k-points, spin-polarised, 5 steps): 16 s on 16 vCPUs (AMD EPYC).", "PBEsol+U single point with band energies (18 atoms, 192 k-points, bands at 66 k-points, spin-polarised): 17 s on 16 vCPUs (AMD EPYC).", "PBEsol+U single point with band energies, 2 runs (18 atoms, 192 k-points, bands at 6 k-points, spin-polarised): 34 s each on 4 vCPUs (AMD EPYC).", "PBEsol+U DFPT permittivity and Born charges with their ground state (18 atoms, 192 k-points, further k-points of its own for the field's response, spin-polarised): 56 s on 16 vCPUs (AMD EPYC).", "phono3py and FourPhonon, phonon Boltzmann transport with three-phonon scattering and randomly sampled four-phonon processes, after a fit of force constants to given forces (18 atoms, 405 three-phonon q-points): 2.7 min on 16 vCPUs (AMD EPYC).", "Together these used 22 vCPU-hours."]}}